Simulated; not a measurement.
{"formula": "Rb2Co2PtS4", "space_group": "Fmmm", "property": "relaxed structure and formation energy", "method": {"name": "r²SCAN", "program": "dft", "known_error": "On compounds other than oxides and halides in our tests, it missed measured formation enthalpies by 0.06 eV per atom and volumes by 1.6% on average. Its competing phases and elements may have used any of our builds. Put on one zero, their energies agreed within 0.13 meV per atom in nine of ten, but about one magnetic run in fifty ended in another state."}, "notes": ["A learned potential took the relaxation's first steps, and DFT finished it. No distortion of lower symmetry was looked for, except any that an order of spins or orbitals brings, so the crystal may be unstable against one.", "The values with spin–orbit coupling rest on a further run, with no atom moved and the spins started along c. All the others leave it out.", "The hull is built from a list of measured and predicted phases of these elements, in the same method. Most of those were relaxed by a learned potential and then loosely by DFT, which in a few left the potential's cell as it was.", "In our tests the cohesive energies of 22 transition metals missed by 0.4 eV per atom on average, and a compound carries its elements' errors in proportion.", "Our list of phases has no other structure of this formula, so none was compared.", "Its gap is called direct or indirect in the zone of the magnetic cell, which is twice as large as the crystal's primitive cell and folds its bands.", "r²SCAN's large moments can open a gap in a chalcogenide or pnictide of Fe, Co or Ni that is really a metal, as FeSe is, though a real gap may also be over twice as wide.", "r²SCAN can choose the wrong magnetic order, or give one to a crystal that really has none."], "caution": "Some of these results are doubtful; see the notes after them.", "values": {"formation_energy_eV_per_atom": -0.803, "energy_above_hull_meV_per_atom": 46, "cohesive_energy_eV_per_atom": 3.96, "band_gap_eV": 0.71, "gap_is_direct": false, "least_direct_gap_eV": 0.81, "density_g_per_cm3": 4.85, "volume_Å3_per_atom": 23.31, "magnetic_order": "antiferromagnetic", "kind_of_order_is_decided_in_this_method": true, "net_moment_μB_per_formula_unit": 0.0, "formation_energy_with_spin_orbit_eV_per_atom": -0.796, "band_gap_with_spin_orbit_eV": 0.7, "dimensions_of_bonding": 3, "is_polar": false, "nearest_neighbours_Å": {"Co–S": 2.24, "Pt–S": 2.34, "Rb–S": 3.4}, "neighbours": {"Rb": "8 S (2 at 3.40, 4 at 3.55 and 2 at 3.65 Å)", "Co": "4 S at 2.24 Å, 2 Pt at 2.96 Å and 2 Co at 2.97 Å [CoS₄ square, angles 84 to 96°]", "Pt": "4 S at 2.34 Å and 4 Co at 2.96 Å [PtS₄ square, angles 80 to 100°]", "S": "2 Co at 2.24 Å, 1 Pt at 2.34 Å and 4 Rb (1 at 3.40, 2 at 3.55 and 1 at 3.65 Å)"}, "shortest_distances_of_other_pairs_Å": {"Rb–Co": 3.71, "Rb–Pt": 3.71, "Rb–Rb": 3.84}, "lowest_mixture_of_other_formulas": [{"formula": "Rb2Co3S4", "space_group": "Ibam", "share_of_atoms": 0.647, "formation_energy_eV_per_atom": -0.843, "structure_is_from": "the Materials Project"}, {"formula": "RbPt2S3", "space_group": "R-3m", "share_of_atoms": 0.235, "formation_energy_eV_per_atom": -0.82, "structure_is_by_analogy": true}, {"formula": "Rb2PtS2", "space_group": "Immm", "share_of_atoms": 0.098, "formation_energy_eV_per_atom": -1.099, "structure_is_from": "the Materials Project"}, {"formula": "CoPt2", "space_group": "I4/mmm", "share_of_atoms": 0.02, "formation_energy_eV_per_atom": -0.152, "structure_is_from": "Alexandria"}], "energy_above_that_mixture_meV_per_atom": 46}, "structure": {"cell": {"a": 5.932, "b": 10.254, "c": 13.794}, "sites": [["Rb", "8i", 0, 0, 0.3384], ["Co", "8e", 0.25, 0.25, 0], ["Pt", "4a", 0, 0, 0], ["S", "16m", 0, 0.1758, 0.1087]], "relaxed_in": "r²SCAN", "before_relaxation": {"source": "a calculated one from the Open Quantum Materials Database", "space_group": "Fmmm", "cell": {"a": 5.773, "b": 10.424, "c": 13.905}, "sites": [["Rb", "8i", 0, 0, 0.3435], ["Co", "8e", 0.25, 0.25, 0], ["Pt", "4a", 0, 0, 0], ["S", "16m", 0, 0.1741, 0.1079]]}}, "notes_on_the_results": {"notes": ["Through its 4 S, Co shares edges with 2 Co and 2 Pt. Through its 4 S, Pt shares edges with 4 Co. That count leaves out Rb.", "The formation energy is relative to bcc Rb, ferromagnetic fcc Co (lower in r²SCAN than its usual form), fcc Pt and orthorhombic S₈.", "Against the structure on which the magnetic orders were first compared, the lowest one's relaxation strains the crystal by up to 2.3%."]}, "run_times": {"relaxation_and_ground_state": ["The learned potential PET-OMat, first guess at the structure, which DFT may not use (9 atoms): 9 s on 4 vCPUs (AMD EPYC).", "r²SCAN single point, 12 runs: from 12 s (9 atoms, 5×5×5 k-mesh, light settings) to 57 s (9 atoms, 256 k-points, spin-polarised) on 4 vCPUs (Intel Xeon), summing to 6.5 min.", "r²SCAN single point, 14 runs (spin-polarised): from 8 s (9 atoms, 240 k-points, light settings) to 99 s (18 atoms, 128 k-points, light settings) on 16 vCPUs, summing to 6.4 min.", "r²SCAN relaxation, 3 runs (spin-polarised): from 15 s (9 atoms, 5×5×5 k-mesh, 6 steps) to 24 s (18 atoms, 54 k-points, 6 steps) on 16 vCPUs (Intel Xeon), summing to 58 s.", "r²SCAN single point with band energies, 3 runs (18 atoms, spin-polarised): from 20 s (32 k-points, bands at 12 k-points) to 53 s (120 k-points, bands at 71 k-points) on 16 vCPUs (Intel Xeon), summing to 1.7 min.", "r²SCAN+SOC single point with band energies (18 atoms, 32 k-points, bands at 12 k-points): 43 s on 16 vCPUs (Intel Xeon).", "Together these used 3.0 vCPU-hours."]}}